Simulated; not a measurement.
{"formula": "Y4Hf3O12", "space_group": "P-1", "property": "point defect", "of": {"defect": "Cl on O's site", "site": ["O", "2i", 0.476, 0.1161, 0.4106]}, "method": {"name": "HSE06 supercell at one k-point, with the atoms held where r²SCAN left them after a search in PBEsol, and corrected for its size", "program": "VASP 6.6.1, with our DFT code for the band gap and the permittivities, and pydefect 0.10.1 for the correction"}, "notes": ["VASP then ran HSE06 on six of the defect's structures and on the perfect cell, with the atoms held. Those are the states that were stable in r²SCAN or might become so, and the hybrid hasn't tested any other charge. The valence-band top is the perfect cell's highest level, moved by r²SCAN's step from its k-point to the true top, and the gap of 6.1 eV is HSE06's by our DFT code. These values leave out spin–orbit coupling, which hardly changes the ground state's gap.", "Only the nearest neighbours are listed, so longer bonds may be left out.", "The remaining notes are on the crystal's structure and ground state.", "The gap in r²SCAN is typically 20 to 30% too narrow, by our tests."], "caution": "Some of these results are doubtful; see the notes after them.", "values": {"host_band_gap_eV": 6.12, "stable_charges": [1, 0, -1], "further_charges_may_be_stable": true, "transition_levels": [{"charges": "+1/0", "above_valence_band_eV": 4.94, "below_conduction_band_eV": 1.17}, {"charges": "0/-1", "above_valence_band_eV": 4.95, "below_conduction_band_eV": 1.17}]}, "structure": {"cell": {"a": 6.336, "b": 6.432, "c": 12.714, "alpha": 99.26, "beta": 99.21, "gamma": 99.31}, "sites": [["Y", "2i", 0.1139, 0.1332, 0.4016], ["Y", "2i", 0.1909, 0.3888, 0.6822], ["Y", "2i", 0.2045, 0.3902, 0.1815], ["Y", "2i", 0.358, 0.6951, 0.9483], ["Hf", "2i", 0.1073, 0.1426, 0.9055], ["Hf", "2i", 0.3525, 0.6708, 0.4476], ["Hf", "2i", 0.4911, 0.9929, 0.7467], ["O", "2i", 0.0647, 0.8337, 0.9622], ["O", "2i", 0.0698, 0.4129, 0.8426], ["O", "2i", 0.0916, 0.8182, 0.4615], ["O", "2i", 0.0952, 0.4338, 0.343], ["O", "2i", 0.1796, 0.0545, 0.7165], ["O", "2i", 0.1851, 0.0328, 0.2039], ["O", "2i", 0.3132, 0.402, 0.028], ["O", "2i", 0.3287, 0.423, 0.534], ["O", "2i", 0.4223, 0.076, 0.9046], ["O", "2i", 0.4263, 0.7005, 0.2944], ["O", "2i", 0.4273, 0.6835, 0.7783], ["O", "2i", 0.476, 0.1161, 0.4106]], "relaxed_in": "r²SCAN", "starting_structure": "a guess, made by putting other elements into another crystal's structure, and relaxing or resizing it with learned potentials"}, "ground_state": {"method": "r²SCAN", "program": "our DFT code", "energy_above_hull_meV_per_atom": 10, "magnetic_order": "none"}, "notes_on_the_results": {"notes": ["Charges from +1 to −3 were calculated, in a supercell of 114 atoms whose images lie 9.7 Å apart. There, at one mean-value k-point, away from Γ, VASP relaxed 21 defect structures with PBEsol, and then, with r²SCAN, the best at each charge that the defect held. A relaxation stops, often at its first step in the second functional, once it is predicted to gain under 4 meV more in the first or 8 meV in the second, and that gain is counted. One that runs out of steps may have up to 50 meV left. The size correction (after Kumagai and Oba) uses a static permittivity of 17 to 21 by axis. Of three sites it is on the one that is lowest at a charge of +1, by 0.19 and 0.49 eV in PBEsol. Its other charges were started only there, and on another site its levels may differ. Of the twelve sites that O has, only three were calculated.", "The study in r²SCAN has these doubts. At a charge of 0 the electron is loosely trapped. In our tests such ones came out up to 1.1 eV deeper than in HSE06, so that charge's energy and levels aren't settled. A charge more negative than −1 would be unusual for this defect, and isn't counted. Its last electrons may be trapped on the host's atoms beside it. Whether a charge more negative than −1 is stable isn't known, since that turns on an energy that this method can't give. The hybrid ran only on its structures, so a level beside a charge of −2 isn't settled here either.", "As the Fermi level rises through the gap, the defect's charge seems to go from +1 to 0, then −1, then −2, then −3. (+1/0) lies 4.94 eV above the valence-band top and 1.17 eV below the conduction-band bottom. (0/−1) lies 4.95 eV above the valence-band top and 1.17 eV below the conduction-band bottom. (−1/−2) isn't settled, and came out 5.54 eV above the valence-band top and 0.58 eV below the conduction-band bottom. (−2/−3) isn't settled, and came out 5.56 eV above the valence-band top and 0.55 eV below the conduction-band bottom.", "Counting from the valence-band top, the study from r²SCAN's energies, in the same gap, has (+1/0) at 4.77 eV; (0/−1) unsettled at 5.06 eV; (−1/−2) at 5.47 eV; (−2/−3) at 5.52 eV. That study's energy at a charge of 0 isn't plain r²SCAN's, whose self-interaction tends to spread a carrier. The trapped electron's energy is taken from its orbital, as calculated in the same structure without that carrier. Not all of that study's levels are settled.", "At a charge of +1, it has 3 Hf at 2.46 to 2.76 Å, 1 Y at 2.67 Å and 5 O at 2.69 to 2.98 Å, where O had 2 Hf at 2.06 to 2.10 Å, 1 Y at 2.30 Å and 5 O at 2.70 to 3.07 Å, and lies 0.3 Å off the site. At a charge of 0, with one unpaired electron and 47% of the atoms' spin on one Hf, it has 3 Hf at 2.47 to 2.85 Å, 1 Y at 2.66 Å and 4 O at 2.67 to 2.88 Å, where O had 3 Hf at 2.06 to 2.98 Å, 1 Y at 2.30 Å and 4 O at 2.70 to 2.92 Å, and lies 0.3 Å off the site. At a charge of −1, it has 3 Hf at 2.46 to 2.87 Å, 1 Y at 2.67 Å and 5 O at 2.67 to 2.96 Å, where O had 3 Hf at 2.06 to 2.98 Å, 1 Y at 2.30 Å and 5 O at 2.70 to 2.92 Å, and lies 0.3 Å off the site. At a charge of −2, with one unpaired electron and 43% of the atoms' spin on two Hf, it has 3 Hf at 2.45 to 2.95 Å, 5 O at 2.65 to 2.95 Å and 1 Y at 2.67 Å, where O had 3 Hf at 2.06 to 2.98 Å, 1 Y at 2.30 Å and 5 O at 2.70 to 2.92 Å. At a charge of −3, it has 2 Hf at 2.44 to 2.56 Å, 4 O at 2.65 to 2.90 Å and 1 Y at 2.66 Å, where O had 2 Hf at 2.06 to 2.10 Å, 1 Y at 2.30 Å and 4 O at 2.70 to 2.88 Å.", "With self-interaction taken out, the study in r²SCAN traps an electron 1.35 eV from the conduction-band bottom, at a charge of 0. Methods can differ by half an eV or more on such a carrier, even on one structure.", "The charge 0 is stable by only 0.01 eV, which is within this method's error, so it may not be stable at all. HSE06 often makes so wide a gap too narrow, by a few tenths of an eV or, in the widest, by over 2 eV, so levels may lie further from one edge or both than is given, and one just inside the true gap may be missed.", "The remaining notes are on the crystal's structure and ground state.", "The crystal lies 10 meV per atom above another structure of this formula, one from our own calculations in space group P-1 too but with its atoms arranged differently."], "on_the_method": {"known_error": "Twenty donors' levels were 0.13 eV from measured ones on average, but the eight deeper than 0.1 eV were 0.3 off and the worst 1.2."}}, "run_times": {"this_property": ["Our DFT code, r²SCAN single point (38 atoms, 24 k-points): 10 s on 16 vCPUs (AMD EPYC).", "Our DFT code, HSE06 single point with band energies (38 atoms, 12 k-points, bands at 6 k-points): 7.8 min on 16 vCPUs (AMD EPYC).", "Our DFT code, r²SCAN single point with band energies (38 atoms, 50 k-points, bands at 4 k-points): 20 s on 16 vCPUs (Intel Xeon).", "Our DFT code, r²SCAN DFPT Γ-point phonons, permittivity and Born charges with their ground state (38 atoms, 24 k-points, further k-points of its own for the field's response): 3.6 min on 16 vCPUs (AMD EPYC).", "pydefect, finite-size charge corrections, 30 runs: 2 to 5 s each on 4 vCPUs (AMD EPYC), summing to 78 s.", "Its runs, timed or not, include those on the perfect crystal, and the semilocal search for the defect's structures."]}}